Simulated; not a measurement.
{"formula": "Sc3Mg3Co", "space_group": "Fd-3m", "property": "magnetic ground state among collinear orders", "method": {"name": "r²SCAN", "program": "dft", "known_error": "On metals of V to Ni other than oxides and halides in our tests, it told rightly whether a magnet has a net moment or is an antiferromagnet in 82 of 96, made strong magnets' net moments 14% too large on average, and gave moments to 13 of 22 that have no magnetic order. Its competing phases and elements may have used any of our builds. Put on one zero, their energies agreed within 0.13 meV per atom in nine of ten, but about one magnetic run in fifty ended in another state."}, "notes": ["The moments are spins alone, and a site's is that within a sphere whose radius is about 0.4 of its atom's shortest bond.", "The polarisation is averaged over about 0.1 eV.", "Moments that are too large can reverse the polarisation's sign, as they do in iron.", "r²SCAN puts the magnetic metals Cr, Fe and Co too low in energy beside many of their compounds, so one that has been made can seem unstable, most of all where that element is among its competing phases.", "In our tests r²SCAN made most magnetic metals' net moments too large, a few by over half. A weak moment can be several times too large, and even a large one may not be real."], "caution": "Some of these results are doubtful; see the notes after them.", "values": {"magnetic_order": "ferrimagnetic", "kind_of_order_is_decided_in_this_method": false, "net_moment_μB_per_formula_unit": 0.59, "magnetisation_T": 0.045, "site_moments_μB": {"Sc": 0.16, "Co": -0.6}, "spin_polarisation_at_fermi_level_percent": 18, "list_of_orders": [{"order": "spins opposed in 1/3 of the Co–Co pairs at 4.75 Å", "energy_meV_per_magnetic_atom": -1.3}, {"order": "parallel spins on Co", "energy_meV_per_magnetic_atom": 0}, {"order": "spins opposed in 2/3 of the Co–Co pairs at 4.75 Å (0.3 μB on Co)", "energy_meV_per_magnetic_atom": 3.6}, {"order": "no moments", "energy_meV_per_magnetic_atom": 4.3}]}, "structure": {"origin_choice": 2, "cell": {"a": 13.442}, "sites": [["Sc", "48f", 0.4337, 0.125, 0.125], ["Mg", "16c", 0, 0, 0], ["Mg", "32e", 0.2101, 0.2101, 0.2101], ["Co", "16d", 0.5, 0.5, 0.5]], "relaxed_in": "r²SCAN", "starting_structure": "a calculated one from the Alexandria database"}, "ground_state": {"method": "r²SCAN", "program": "dft", "energy_above_hull_meV_per_atom": 114}, "notes_on_the_results": {"notes": ["By their coarse meshes of k-points, the list's energies can be several meV off.", "The magnetic order is undecided, since the lowest states are too close to rank with confidence. One of them has opposed spins and no net moment, and the values are for another. The largest moments, on Co, are outweighed by an opposed spin that is spread over the other atoms and between them. DFT often gives a metal weak moments that the real one lacks, so this one's may not be real.", "This is the lowest state found from five collinear starts. The list's distances and energies, per Co, are from rougher runs with fewer k-points, on the structure relaxed from parallel spins. With the full k-points, and relaxed only where that promised a gain, the best other state whose large spins aren't parallel lies 3.8 meV per Co higher."]}}